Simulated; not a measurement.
{"formula": "RbMnO2", "space_group": "P-1", "property": "surface energy and band edges", "of": {"face": "(1 0 0)", "termination": "Rb, with Rb at 0.87 Å and Rb at 0.99 Å beneath it as cut"}, "method": {"name": "r²SCAN+U (U = 1.7 eV on Mn) on a slab, with HSE06 for the band edges that are marked so", "program": "dft", "known_error": "Magnets with a gap are untested, and on ten faces of other crystals ionisation energies were on average 0.8 eV too low in r²SCAN and 0.4 eV off in HSE06, and up to 1.7 and 1.1 too low. No slab in those tests had a U."}, "notes": ["The slab was started in the crystal's magnetic order, and no other was tried at the face.", "The band edges are the crystal's own, and leave out the face's states in the gap.", "The moments are sizes, for each element's outermost atoms, however deep those lie. Each is within a sphere whose radius is about 0.4 of its atom's shortest bond, so a change in that bond at the face changes the value by that alone.", "The cut breaks 21.8 Rb–O (2.76 to 3.10 Å) bonds per nm², for the two new faces together.", "In the slab's middle, the orbitals that have a U started from the crystal's own filling. Near its faces they went on from a thinner slab's, which had started from that too. The free atoms were slightly shaken. The outer ions' other fillings weren't searched, and one may lie lower.", "The slab is bare and stoichiometric. A learned potential (PET-OMat) chose its cut and starting positions, from which r²SCAN+U relaxed it, with its middle held. A reconstruction may have been missed.", "The remaining notes are on the crystal's structure and ground state.", "In our tests on oxides, the gap in r²SCAN with a U missed measured ones by 0.5 eV on average, and was about as often too wide as too narrow.", "r²SCAN+U can choose the wrong magnetic order, or give one to a crystal that really has none."], "caution": "Some of these results are doubtful; see the notes after them.", "values": {"surface_energy_J_per_m2": 0.51, "ionisation_energy_eV": 2.34, "electron_affinity_eV": -0.41, "ionisation_energy_hse06_eV": 3.09, "electron_affinity_hse06_eV": -0.67, "filled_surface_states_above_valence_top_eV": 0.16, "tensile_surface_stress_averaged_over_directions_N_per_m": 0.4, "outer_atoms_move_out_from_slab_middle_A": {"Rb": -0.08}, "moment_within_spheres_of_topmost_atoms_μB": {"Mn": 3.22}, "their_moment_within_spheres_in_the_crystal_μB": {"Mn": 3.24}}, "structure": {"cell": {"a": 6.564, "b": 7.725, "c": 8.498, "alpha": 77.54, "beta": 88.49, "gamma": 78.83}, "sites": [["Rb", "2i", 0.0191, 0.457, 0.2673], ["Rb", "2i", 0.1535, 0.1113, 0.6185], ["Rb", "2i", 0.1724, 0.1291, 0.0288], ["Mn", "2i", 0.4016, 0.6729, 0.0487], ["Mn", "2i", 0.404, 0.6764, 0.3816], ["Mn", "2i", 0.4156, 0.6777, 0.7144], ["O", "2i", 0.2128, 0.763, 0.2007], ["O", "2i", 0.2277, 0.7686, 0.5365], ["O", "2i", 0.2284, 0.7772, 0.8626], ["O", "2i", 0.3888, 0.3807, 0.4464], ["O", "2i", 0.3897, 0.382, 0.1075], ["O", "2i", 0.3968, 0.3734, 0.7794]], "relaxed_in": "r²SCAN+U (U = 1.7 eV on Mn)", "starting_structure": "a calculated one from the Materials Project", "slab": {"atoms": 144, "thickness_A": 19.3, "surface_cell": {"a": 7.72, "b": 17.09, "gamma": 103.7}}}, "ground_state": {"method": "r²SCAN+U", "program": "dft", "energy_above_hull_meV_per_atom": 0, "magnetic_order": "antiferromagnetic"}, "notes_on_the_results": {"notes": ["The slab's lowest empty level lies 0.7 eV below the crystal's conduction band. It isn't counted as a state of the face, since it is bound by under 0.7 eV, if at all, and so probably spreads into the vacuum.", "In HSE06 the crystal and the slab may have their open shells in different states, so its band edges are less sure."]}, "run_times": {"this_property": ["The learned potential PET-OMat, first guess at the structure, which DFT may not use (48 atoms): 19 s on 4 vCPUs (AMD EPYC).", "The learned potential PET-OMat, screening and relaxations of candidate slabs, 4 runs: from 3.2 min (at most 96 atoms, 1 face) to 13 min (at most 200 atoms, 7 faces) on 16 vCPUs (AMD EPYC), summing to 27 min.", "r²SCAN+U relaxation in a fixed cell, 11 runs (spin-polarised): from 63 s (48 atoms, 16 k-points, 5 steps) to 8.3 min (144 atoms, 4 k-points, cell with vacuum, 6 steps) on 16 vCPUs (AMD EPYC), summing to 39 min.", "r²SCAN+U single point, 15 runs (spin-polarised): from 18 s (48 atoms, 20 k-points) to 3.9 min (144 atoms, 6 k-points, cell with vacuum) on 16 vCPUs, summing to 25 min.", "r²SCAN+U single point with band energies, 5 runs (spin-polarised): from 13 s (48 atoms, 12 k-points, bands at 1 k-point) to 12 min (144 atoms, 6 k-points, bands at 17 k-points, cell with vacuum) on 16 vCPUs (AMD EPYC), summing to 42 min.", "HSE06 single point with band energies (48 atoms, 12 k-points, bands at 6 k-points, spin-polarised): 1.8 min on 32 vCPUs (AMD EPYC).", "HSE06 single point, 4 runs (96 atoms, spin-polarised, cell with vacuum): from 43 min (2 k-points) to 6.0 h (4 k-points) on 32 vCPUs, summing to 9.1 h.", "Together these used 327 vCPU-hours.", "These runs were for 4 cuts of its faces together."]}}